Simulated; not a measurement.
{"formula": "Fe3Ge4", "space_group": "C2/m", "property": "plasma frequency and Fermi velocity", "method": {"name": "r²SCAN", "program": "The DFT code and BoltzTraP2 26.3.1", "known_error": "In our tests on 28 metals, its plasma frequencies missed the measured ones by 13% in the median and were mostly too high, most of all in the magnets Fe and FeSn, at 1.7 and 2.6 times the measured."}, "notes": ["BoltzTraP2 interpolated the bands from 770 irreducible k-points. The sums over the Fermi surface are at 300 K, without spin–orbit coupling. The plasma frequency is Drude's, unscreened. All electrons are taken to have one mean free path λ, which isn't calculated. Correlations that make electrons heavier are left out.", "These are the figures of the magnetic order that is given, and can change much with that order.", "The remaining notes are on the crystal's structure and ground state.", "r²SCAN puts the magnetic metals Cr, Fe and Co too low in energy beside many of their compounds, so one that has been made can seem unstable, most of all where that element is among its competing phases.", "r²SCAN can give a metal moments that are too large, or that the real one lacks, and can choose the wrong order."], "structure": {"cell": {"a": 11.506, "b": 3.838, "c": 4.908, "beta": 105.96}, "sites": [["Fe", "2a", 0, 0, 0], ["Fe", "4i", 0.2091, 0, 0.3562], ["Ge", "4i", 0.1786, 0, 0.8362], ["Ge", "4i", 0.4388, 0, 0.675]], "relaxed_in": "r²SCAN", "starting_structure": "a guess, made by putting other elements into a known structure and scaling its cell"}, "values": {"plasma_frequency_eV": 2.55, "rms_fermi_velocity_1e5_m_per_s": 3.23, "resistivity_times_mean_free_path_1e-16_ohm_m2": 26.7, "lowest_plasma_frequency_eV": 1.61, "highest_plasma_frequency_eV": 3.35, "resistivity_times_mean_free_path_along_best_axis_1e-16_ohm_m2": 16.6, "resistivity_times_mean_free_path_along_worst_axis_1e-16_ohm_m2": 54.5}, "ground_state": {"method": "r²SCAN", "program": "dft", "energy_above_hull_meV_per_atom": 89, "magnetic_order": "antiferromagnetic"}, "notes_on_the_results": {"notes": ["The plasma frequency is 3.35 eV along b, 2.38 at 5° from the normal to the ab plane and 1.61 at 5° from a, with a root mean square of 2.55.", "The resistivity times λ is 16.6 × 10⁻¹⁶ Ω m² along b, 29.7 at 2° from the normal to the ab plane and 54.5 at 2° from a, with a harmonic mean of 26.7."]}, "run_times": {"this_property": ["r²SCAN single point with band energies, 6 runs (14 atoms, 480 k-points, spin-polarised): from 31 s (bands at 385 k-points) to 48 s (bands at 295 k-points) on 16 vCPUs (AMD EPYC), summing to 3.9 min.", "BoltzTraP2, band interpolation and Boltzmann transport, 3 runs (14 atoms, 14 bands): from 4 s (112 irreducible k-points) to 7 s (770 irreducible k-points) on 4 vCPUs (Intel Xeon), summing to 16 s.", "Together these used 64 vCPU-minutes."]}}